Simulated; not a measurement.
{"formula": "Mg2Si", "space_group": "Fm-3m", "property": "relaxed structure and formation energy", "method": {"name": "r²SCAN", "program": "dft", "known_error": "On alloys and other crystals with few anions or none in our tests, it missed measured formation enthalpies by 0.05 eV per atom and volumes by 1.5% on average."}, "notes": ["A learned potential took the relaxation's first steps, and DFT finished it. No distortion of lower symmetry was looked for, except any that an order of spins or orbitals brings, so the crystal may be unstable against one.", "The hull is built from a list of measured and predicted phases of these elements, in the same method. Most of those were relaxed by a learned potential and then loosely by DFT, which in a few left the potential's cell as it was.", "The formation energy is relative to hcp Mg and diamond Si."], "caution": "Some of these results are doubtful; see the notes after them.", "values": {"formation_energy_eV_per_atom": -0.204, "energy_above_hull_meV_per_atom": 0, "cohesive_energy_eV_per_atom": 2.9, "band_gap_eV": 0.44, "gap_is_direct": false, "least_direct_gap_eV": 2.48, "density_g_per_cm3": 2.0, "volume_Å3_per_atom": 21.22, "magnetic_order": "none", "dimensions_of_bonding": 3, "is_polar": false, "nearest_neighbours_Å": {"Mg–Si": 2.74}, "neighbours": {"Mg": "4 Si at 2.74 Å and 6 Mg at 3.17 Å", "Si": "8 Mg at 2.74 Å [cube]"}, "lowest_mixture_of_other_formulas": [{"formula": "Mg9Si5", "space_group": "P6_3/m", "share_of_atoms": 0.933, "formation_energy_eV_per_atom": -0.127, "structure_is_from": "the Materials Project"}, {"formula": "Mg", "share_of_atoms": 0.067}], "energy_above_that_mixture_meV_per_atom": -85}, "measured": ["Measured at an unlisted temperature: a = 6.350 Å (Zeitschrift für Metallkunde 66, 605, 1975; COD 1537740). The relaxed volume is 0.6% smaller.", "The measured enthalpy of formation is about −0.23 eV per atom, taken here to be of the form with space group Fm-3m (quoted by Jund et al., arXiv:1309.7246, 2013).", "The measured band gap is 0.78 eV, an indirect gap, extrapolated to 0 K, from electrical measurements, taken here to be of the form with space group Fm-3m (quoted by Koenig et al., Journal of Physics and Chemistry of Solids, 1961).", "The measured least direct gap is about 2.17 eV, at 77 K, by reflectivity (quoted by Solet and Pandey, arXiv:2401.05296, 2024).", "The measured slope of the gap with temperature is about −0.5 meV/K, from 90 to 370 K, by infrared absorption, on a single crystal (Koenig et al., Journal of Physics and Chemistry of Solids, 1961).", "The measured bulk modulus is 55 GPa (quoted by Jin et al., RSC Advances, 2016).", "The measured isotropic shear modulus is 47.6 GPa (quoted by Jin et al., RSC Advances, 2016).", "The measured hardness is 5.3 GPa, a Vickers hardness, under 2.95 to 9.81 N, at room temperature, by indentation, on a sintered polycrystal (Schmidt, thesis, 2014).", "The measured Debye temperature is 578 K (quoted by Chernatynskiy and Phillpot, Physical Review B, 2015).", "The measured melting point is 1375 K (quoted by Seko et al., arXiv:1310.1546, 2013).", "The measured heat capacity is 22.67 J/(K·mol of atoms), at 300 K (quoted by Nath et al., arXiv:1603.06924, 2016).", "The measured Grüneisen parameter is 1.17, at 295 K, from thermal expansion and calorimetry, on a polycrystal (Bessas et al., Journal of Physics: Condensed Matter, 2014).", "The measured thermal conductivity of the lattice is 7.9 W/(m K), at 300 K (quoted by Zaitsev et al., Thermoelectrics for Power Generation - A Look at Trends in the Technology, 2016).", "The measured highest zone-centre phonon that isn't an LO mode is 267 cm⁻¹, at 300 K (quoted from Madelung, Semiconductors: Data Handbook, 2004).", "The measured static permittivity is 20, at 300 K (quoted from Madelung, Semiconductors: Data Handbook, 2004).", "The measured electronic permittivity is 13.3, at 300 K (quoted from Madelung, Semiconductors: Data Handbook, 2004).", "The measured hole mobility is 65 cm²/(V s), at 300 K (quoted by Zaitsev et al., Thermoelectrics for Power Generation - A Look at Trends in the Technology, 2016).", "The measured elastic constants are C₁₁ = 121 GPa, C₁₂ = 22 GPa and C₄₄ = 46.4 GPa (quoted by Jin et al., RSC Advances, 2016).", "A measured enthalpy of formation is usually for about 298 K, and from the elements in their standard states. It includes zero-point motion and the heat that the compound and its elements take up from 0 K, which a calculated formation energy leaves out.", "A measured gap includes the effects of vibrations and of spin–orbit coupling, which usually narrow it, and an optical one is lower again by the exciton's binding. Where the gap is indirect, a value that isn't said to be direct or indirect may be the lowest direct gap.", "Measured: band gap 0.77 eV (extrapolated to 0 K).", "Measured: band gap 0.77 eV (cubic).", "Measured: band gap 0.78 eV (antifluorite).", "Measured: density 1.99 g/cm³ (cubic, 298 K).", "Measured: density 2 g/cm³ (antifluorite).", "Measured: density 2 g/cm³ (293 K, approximate value).", "Measured: formation enthalpy -67 kJ/mol, or -0.23 eV/atom.", "Measured: formation enthalpy -63.59 kJ/mol, or -0.2197 eV/atom (cubic).", "Measured: smallest direct gap 2.17 eV.", "Measured: volume 21.34 Å³/atom (diffraction).", "Measured: volume 21.22 Å³/atom (diffraction)."], "structure": {"cell": {"a": 6.338}, "sites": [["Mg", "8c", 0.25, 0.25, 0.25], ["Si", "4a", 0, 0, 0]], "relaxed_in": "r²SCAN", "before_relaxation": {"source": "a measured one from the Crystallography Open Database", "space_group": "Fm-3m", "cell": {"a": 6.35}, "sites": [["Mg", "8c", 0.25, 0.25, 0.25], ["Si", "4a", 0, 0, 0]]}}, "notes_on_the_results": {"notes": ["With a gap as narrow as this crystal's, r²SCAN can put the wrong valley lowest, as it does in Ge.", "Learned potentials relaxed some other structures of this formula and put them higher, and DFT didn't calculate them. The nearest are in space groups Pnma, P4/nmm and Fd-3m, and are estimated to lie about 95, 130 and 685 meV per atom higher.", "The relaxed crystal is itself among the listed phases, one from the Materials Project, and the Materials Project or the COD lists a sample in its space group.", "No moments survive from a start with parallel spins.", "The band gap is indirect, from Γ to X. The least direct gap lies at X.", "In r²SCAN, a gap as narrow as this crystal's is often half the real one, or less."]}, "run_times": {"relaxation_and_ground_state": ["r²SCAN single point, 2 runs (3 atoms): 2 s (5×5×5 k-mesh, spin-polarised) and 2 s (9×9×9 k-mesh) on 4 vCPUs.", "r²SCAN relaxation (3 atoms, 7×7×7 k-mesh, 4 steps): 2 s on 4 vCPUs (Intel Xeon 6975P-C).", "r²SCAN single point with band energies, 4 runs (3 atoms, 7×7×7 k-mesh): from 1 s (bands at 17 k-points) to 2 s (bands at 24 k-points) on 4 vCPUs (Intel Xeon), summing to 6 s.", "Together these used 48 vCPU-seconds."]}}